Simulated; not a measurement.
{"formula": "Mn2RuTe6", "space_group": "P-31m", "property": "Bader charges", "method": {"name": "r²SCAN+rVV10, with Bader's analysis of the density", "program": "our DFT code", "known_error": "In our tests on over 100 crystals, our DFT code's and VASP's mean charges of an element differed by 0.01 e in the median, and by about 0.3 e at most, in perchlorates, where our DFT code's match a calculation with all the electrons."}, "notes": ["A Bader charge is not an oxidation state: in a salt it's usually smaller, and in an alloy it also counts how the atoms share the space.", "Our own script averages the atoms' charges, and gives any maximum of the density on a bond between two like atoms of a non-metal or metalloid to those atoms.", "Electrons between the atoms, as in an electride, count as an atom's unless the density has a maximum there.", "The values leave out spin–orbit coupling.", "The remaining notes are on the crystal's structure and ground state.", "r²SCAN+rVV10 can give a metal moments that are too large, or that the real one lacks, and can choose the wrong order."], "caution": "The crystal's structure or ground state is in some doubt; see the notes after the results.", "structure": {"cell": {"a": 6.773, "c": 5.783}, "sites": [["Mn", "2c", "1/3", "2/3", 0], ["Ru", "1a", 0, 0, 0], ["Te", "6k", 0.3274, 0, 0.2529]], "relaxed_in": "r²SCAN+rVV10", "starting_structure": "a calculated one from the Alexandria database"}, "values": {"mean_charges_e": {"Mn": 0.81, "Ru": -0.01, "Te": -0.27}, "mean_basin_volumes_Å3": {"Mn": 12.5, "Ru": 17.4, "Te": 31.2}}, "ground_state": {"method": "r²SCAN+rVV10", "program": "our DFT code", "energy_above_hull_meV_per_atom": 102, "magnetic_order": "antiferromagnetic", "kind_of_order_is_decided_in_this_method": false}, "notes_on_the_results": {"notes": ["The remaining notes are on the crystal's structure and ground state.", "The magnetic order is undecided, since the lowest states are too close to rank with confidence.", "Against the structure on which the magnetic orders were first compared, the lowest one's relaxation strains the crystal by up to 2.3%."]}, "run_times": {"this_property": ["Our DFT code, r²SCAN+rVV10 single point with Bader charges (18 atoms, 320 k-points, spin-polarised): 38 s on 16 vCPUs (AMD EPYC)."]}}